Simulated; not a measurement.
{"formula": "MnVO3", "space_group": "Cmcm", "property": "relaxed structure and formation energy", "method": {"name": "r²SCAN+U (U = 1.7 eV on Mn and 1 eV on V)", "program": "dft", "known_error": "On oxides and halides with a U in our tests, it missed measured formation enthalpies by 0.03 eV per atom and volumes by 1% on average. Its competing phases and elements may have used any of our builds. Put on one zero, their energies agreed within 0.13 meV per atom in nine of ten, but about one magnetic run in fifty ended in another state."}, "notes": ["The hull is built from a list of measured and predicted phases of these elements, in the same method. Most of those were relaxed by a learned potential and then loosely by DFT, which in a few left the potential's cell as it was.", "The energies of the metals with a U, and of O₂, F₂ and Cl₂, each have a shift that is fitted to measured formation enthalpies.", "A label such as O1 counts that element's sites, in the structure's order.", "The formation energy is relative to Mn's fitted energy, V's fitted energy and O₂'s fitted energy.", "In our tests on oxides, the gap in r²SCAN with a U missed measured ones by 0.5 eV on average, and was about as often too wide as too narrow.", "r²SCAN+U can choose the wrong magnetic order, or give one to a crystal that really has none."], "caution": "Some of these results are doubtful; see the notes after them.", "structure": {"cell": {"a": 5.363, "b": 10.479, "c": 5.275}, "sites": [["Mn", "4c", 0, 0.0848, 0.25], ["V", "4c", 0, 0.4325, 0.25], ["O", "4c", 0, 0.2741, 0.25], ["O", "8e", 0.2676, 0, 0]], "relaxed_in": "r²SCAN+U (U = 1.7 eV on Mn and 1 eV on V)", "before_relaxation": {"source": "a calculated one from the Alexandria database", "space_group": "P-1", "cell": {"a": 5.311, "b": 5.379, "c": 5.675, "alpha": 68.62, "beta": 81.36, "gamma": 84.16}, "sites": [["Mn", "2i", 0.2306, 0.4394, 0.1743], ["V", "2i", 0.2627, 0.0635, 0.8628], ["O", "2i", 0.0084, 0.7814, 0.9581], ["O", "2i", 0.269, 0.2309, 0.5442], ["O", "2i", 0.4952, 0.7614, 0.0191]]}}, "values": {"formation_energy_eV_per_atom": -2.334, "energy_above_hull_meV_per_atom": 8, "band_gap_eV": 2.18, "gap_is_direct": false, "least_direct_gap_eV": 2.27, "density_g_per_cm3": 3.45, "volume_Å3_per_atom": 14.82, "magnetic_order": "ferromagnetic", "kind_of_order_is_decided_in_this_method": true, "net_moment_μB_per_formula_unit": 6.0, "dimensions_of_bonding": 3, "is_polar": false, "nearest_neighbours_Å": {"V–O": 1.66, "Mn–O": 1.98}, "neighbours": {"Mn": "5 O (1 at 1.98 and 4 at 2.14 Å) [MnO₅ square pyramid]", "V": "5 O (1 at 1.66 and 4 at 1.95 Å) [VO₅ square pyramid]", "O1": "1 V at 1.66 Å and 1 Mn at 1.98 Å (V–O–Mn 180°)", "O2": "2 V at 1.95 Å and 2 Mn at 2.14 Å"}, "shortest_distances_of_other_pairs_Å": {"V–V": 2.99, "Mn–V": 3.12, "Mn–Mn": 3.18}, "lowest_mixture_of_other_formulas": [{"formula": "Mn3V2O8", "space_group": "Cmce", "share_of_atoms": 0.65, "formation_energy_eV_per_atom": -2.3, "structure_is_from": "the Materials Project"}, {"formula": "MnV2O4", "space_group": "I4_1/a", "share_of_atoms": 0.35, "formation_energy_eV_per_atom": -2.418, "structure_is_from": "the Materials Project"}], "energy_above_that_mixture_meV_per_atom": 8}, "notes_on_the_results": {"notes": ["DFT reaches this structure both by itself and after a learned potential has taken the relaxation's first steps. No distortion of lower symmetry was looked for, except any that an order of spins or orbitals brings, so the crystal may be unstable against one.", "The crystal's relaxation began in space group P-1 with 10 atoms in the primitive cell, and ended within 0.03 Å of the higher symmetry of space group Cmcm.", "Through its 5 O, Mn shares edges with 2 Mn and 2 V, and corners with 5 V. Through its 5 O, V shares edges with 2 Mn and 2 V, and corners with 5 Mn.", "Another structure of this formula, one from OQMD in space group P-1, lies 4 meV per atom above the crystal, which counts as a tie, and its volume is about 28% smaller.", "Another structure of this formula, one from the Materials Project in space group Pnma, lies 49 meV per atom above the crystal.", "Occupations of the d shells' natural orbitals, out of 1 for each spin, with U = 1.7 eV on Mn and 1 eV on V: Mn, majority 1.00, 0.99 × 3, 0.98 and minority 0.09, 0.07, 0.05 × 2, 0.02; V, majority 0.98, 0.35, 0.33, 0.31, 0.27 and minority 0.26, 0.24, 0.22 × 2, 0.08.", "The electrons with a U may settle in several states, and this is the lowest that a search found in this cell.", "The band gap is indirect, from Γ to a point near k = (0.59, 0.01, 0). Both edges of the gap belong to the majority spin. The least direct gap within one spin lies at a point near k = (0.59, 0.01, 0). Here k is in the reciprocal axes of the conventional cell."]}, "run_times": {"relaxation_and_ground_state": ["The learned potential PET-OMat, first guess at the structure, which DFT may not use (10 atoms): 15 s on 4 vCPUs (AMD EPYC).", "r²SCAN+U single point, 21 runs (spin-polarised): from 11 s (10 atoms, 72 k-points, light settings) to 27 s (10 atoms, 72 k-points) on 4 vCPUs, summing to 6.4 min.", "r²SCAN+U single point, 12 runs (spin-polarised, light settings): from 5 s (20 atoms, 40 k-points) to 29 s (10 atoms, 210 k-points) on 16 vCPUs, summing to 2.9 min.", "r²SCAN+U search for the lowest filling of the orbitals, 3 runs (10 atoms, spin-polarised, light settings): from 14 s (3×3×3 k-mesh) to 14 s (20 k-points) on 4 vCPUs, summing to 42 s.", "r²SCAN+U relaxation, 11 runs (spin-polarised): from 6 s (10 atoms, 48 k-points, 2 steps) to 44 s (10 atoms, 288 k-points, 2 steps) on 16 vCPUs, summing to 4.0 min.", "r²SCAN+U single point with band energies, 2 runs (10 atoms, 288 k-points, spin-polarised): 7 s (bands at 22 k-points) and 29 s (bands at 133 k-points) on 16 vCPUs.", "Together these used 2.5 vCPU-hours."]}}